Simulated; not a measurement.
{"fragment": "cyclo[CH(Si)CHCHCHCH]", "formula": "SiC5H5", "face": "ScSi(010)", "about": "Part of a network of reactions for the thermal atomic layer deposition of ScSi on itself. The slab was cut from the crystal at rev-vdW-DF2's lattice (a = 3.975, b = 9.870, c = 3.658 Å), and is 7.6 Å thick, with its lowest 50% of atoms held and Sc and Si outermost. In rev-vdW-DF2 it had the lowest surface energy of 26 endings of 9 low-index faces that aren't polar, each in its smallest cell, at chemical potentials midway between those of the film's equilibria with its two neighbouring solids. In rev-vdW-DF2's tests of this slab with Cl, CO and an adatom, a finer k-mesh than the energies' moved an energy of adsorption by up to 0.01 eV (0.6%), a wider cell (where the site was the same) by 0.007 eV (0.3%), and more held layers by 0.02 eV (1.1%), where the percentages are of those energies' mean size. Its low work function can bring the program's warning of density in the vacuum, but 7.5 Å more vacuum moved the energies of HN(CH₃)₂, CH₃ and Br by at most 0.001 eV (0.1% of their binding).", "method": "Plane-wave PAW DFT. rev-vdW-DF2 made the structures and vibrations, from starts that learned potentials proposed, and r²SCAN+rVV10, optB88-vdW and RPBE are single points on those structures. optB88-vdW is close kin to rev-vdW-DF2, so their agreement shows little, and RPBE has no dispersion, so it binds large fragments too weakly. A star marks what is adsorbed. Each fragment is alone in its cell on a clean face, where a film that grows is crowded and rough. Energies are electronic, with no zero-point energy unless they say so. The slab is Sc32Si32, with its lowest 32 atoms held, in a cell of 1.16 nm² by 25 Å, with a dipole correction. Its k-mesh is 2×2 shifted for structures and 3×3 for energies, which are extrapolated from a Gaussian smearing of 0.2 eV. Each energy had a search for lower electronic states. rev-vdW-DF2's also tested for a magnet, and the other methods have spin only where it found one. Free molecules and solids were relaxed in rev-vdW-DF2 too, in cells and meshes of their own, and each method has one cutoff for them and the slab. Atoms count as bonded within 1.22 times the sum of their covalent radii plus 0.1 Å, and hollows of different stacking aren't told apart. Wavenumbers are with the slab held still, so by the reduced mass the stretch of a bond to one of its atoms is too low, by up to about half where that atom is much the lighter.", "search": "The learned potential PET-MAD relaxed 112 starts, which were made by docking it at random sites. It then tried 96 changes to the lowest. Another learned potential relaxed 144 more starts. DFT relaxed 5 of the proposed structures.", "known_errors": ["Against 9 binding energies of H, O and small molecules on Ru, Rh and Ir, derived from measurements, the mean absolute error was 0.33 eV (29% of the mean size) in rev-vdW-DF2, 0.49 (43%) in r²SCAN+rVV10, 0.33 (29%) in optB88-vdW and 0.29 (25%) in RPBE. In rev-vdW-DF2, all of them were too strong. RPBE's error is mostly that of NH₃ and two alkanes, which it binds too weakly or not at all. In rev-vdW-DF2, 7 differences between them of over 0.2 eV (0.61 on average) were 25% off, and 100% had the right sign. So rev-vdW-DF2 missed our pass mark (0.2 eV and 25%, with differences under 50% off and 85% right in sign). Trends between faces are barely tested. No measured case had a halogen, a precursor or a large ligand, or was on Mo or a compound.", "A random 75 early fragments were searched again, about three times as hard and from another seed. In rev-vdW-DF2 that found a state over 0.1 eV lower (3% of a mean formation energy) in 6 of them, by at most 0.8 eV. The larger ones among them had had about 50 to 65 starts on PET-MAD, where later ones have 112."], "first_starts_that_became_something_else_on_PET-MAD": {"(Cp)* + Si*": 31, "[CH]1[CH][CH]2[CH]3[CH]1[Si]23*": 17, "[CH]1[CH][CH]2[Si][CH]2[CH]1*": 4, "cyclo[C(Si)CHCHCHCH]* + H*": 2, "others": 2}, "formation_energy_eV": {"reaction": "SiH4(g) + 5 CH4(g) → cyclo[CH(Si)CHCHCHCH]* + 9.5 H2(g)", "rev-vdW-DF2": 4.72, "r²SCAN+rVV10": 5.49, "optB88-vdW": 4.69, "RPBE": 6.35, "range": "1.66 eV, 31% of their mean size (0.80 eV without RPBE)", "signs": "agree"}, "in_rev-vdW-DF2": {"bonded": "Si to 2 Sc and 1 Si; C to 1 Sc (×2)", "bonds_to_the_slab_Å": {"Si1–Si(s)": [2.33], "Si1–Sc(s)": [2.72, 2.72], "C4–Sc(s)": [2.8], "C10–Sc(s)": [2.81]}, "own_bonds_Å": {"Si1–C2": 2.01, "C2–C4": 1.48, "C4–C6": 1.38, "C6–C8": 1.46, "C2–C10": 1.48, "C8–C10": 1.38}, "bader_charge_e": -0.96, "bader_charges_e": {"Si1": -0.12, "C2": -0.49, "C4": -0.14, "C6": -0.1, "C8": -0.11, "C10": -0.14}, "work_function_eV": {"clean": 2.93, "with_it": 3.08}, "d_band_centre_of_the_bonded_atoms_when_clean_eV": 1.38, "largest_move_of_a_slab_atom_Å": 0.21, "wavenumbers_cm-1": "67 69 93 136 165 195 218 255 396 565 619 686 715 800 803 835 841 871 946 976 1007 1054 1084 1197 1267 1352 1419 1486 2956 3083 3087 3102 3111", "poses_and_their_eV_above_it_on_the_structures_mesh": [["Si to 2 Sc and 1 Si; C to 1 Sc (×2)", 0.0], ["Si to 2 Sc and 1 Si", 0.12], ["Si to 3 Sc and 1 Si; C to 1 Sc (×4); C to 2 Sc", 0.15]], "structure_Å": "Si1 0.00 0.00 1.60; C2 1.08 -0.99 2.98; H3 0.62 -0.56 3.89; C4 2.54 -0.75 2.85; H5 3.01 0.22 3.00; C6 3.17 -1.95 2.61; H7 4.25 -2.09 2.50; C8 2.18 -3.01 2.62; H9 2.40 -4.08 2.50; C10 0.95 -2.46 2.85; H11 0.01 -3.00 3.00; Si(s) 0.52 -0.48 -0.62; Sc(s) 0.27 2.23 0.07; Sc(s) -2.20 -0.46 0.07; Sc(s) 3.14 -0.46 0.13; Sc(s) 0.71 -3.10 0.13"}, "doubts": ["Some of these results are doubtful; see the notes after them."], "notes_on_the_results": {"doubts": ["In DFT 1 of its 5 starts didn't stay whole, and the lowest of those became (Cp)* + Si*, so this minimum may be a high and short-lived one, whose energy is no guide to how strongly the face binds it."]}, "run_times": ["a search for a fragment's poses with the learned potential PET-MAD (75 atoms): 583 s on 16 vCPUs (AMD EPYC).", "relaxations with a learned potential, and not DFT (75 atoms): 25 s on one shared H100.", "rev-vdW-DF2 relaxation of a slab, 6 runs (64 to 75 atoms): 66 to 462 s each on 16 vCPUs (AMD EPYC, Intel Xeon).", "rev-vdW-DF2 single point on a slab, with a search for lower electronic states, 3 runs (64 to 75 atoms): 26 to 696 s each on 16 vCPUs (AMD EPYC, Intel Xeon).", "r²SCAN+rVV10 single point on a slab, with a search for lower electronic states, 2 runs (64 to 75 atoms): 99 to 122 s each on 16 vCPUs (AMD EPYC).", "optB88-vdW single point on a slab, with a search for lower electronic states, 2 runs (64 to 75 atoms): 34 to 152 s each on 16 vCPUs (AMD EPYC, Intel Xeon).", "RPBE single point on a slab, with a search for lower electronic states, 2 runs (64 to 75 atoms): 48 to 143 s each on 16 vCPUs (Intel Xeon).", "rev-vdW-DF2 force constants of an adsorbate by finite differences in the DFT code, 2 runs (75 atoms): 409 to 1,247 s each on 16 vCPUs (AMD EPYC, Intel Xeon)."]}